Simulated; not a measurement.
{"formula": "Y3Cu4Ge4", "space_group": "Immm", "property": "dilute substitutional solute", "of": {"solute": "Sb"}, "method": {"name": "r²SCAN supercell, relaxed in a fixed cell and corrected for its strain", "program": "dft", "known_error": "In pure non-magnetic metals, plain r²SCAN missed 22 measured heats of solution by 0.13 eV on average and up to 0.5, 32 changes of volume by 0.6 Å³ and up to 3.8, with transition metals' the worst, and 18 bindings with a vacancy by 0.07 eV and up to 0.2, and all three heats at saturation were 0.3 to 0.7 eV too high; no compound was checked."}, "notes": ["One atom of Sb took the place of one of Ge or Cu or Y in a supercell of 55 atoms that repeats every 9.9 Å, and the atoms were relaxed in the fixed cell. Each of five unlike sites was calculated.", "An element's sites are numbered in the order in which the structure lists them."], "structure": {"cell": {"a": 4.184, "b": 6.628, "c": 13.88}, "sites": [["Y", "2a", 0, 0, 0], ["Y", "4j", 0.5, 0, 0.3693], ["Cu", "8l", 0, 0.3119, 0.3314], ["Ge", "4h", 0, 0.1907, 0.5], ["Ge", "4i", 0, 0, 0.2169]], "relaxed_in": "r²SCAN", "starting_structure": "a calculated one from the Materials Project"}, "values": {"replaces": "Ge", "site": ["Ge", "4i", 0, 0, 0.2169], "heat_of_solution_from_its_element_eV": -0.78, "chemical_potential_of_the_replaced_atom_for_that_heat_from_its_element_eV": -0.69, "heat_of_solution_at_saturation_eV": 0.29, "change_of_volume_Å3_per_solute_atom": 8.4}, "ground_state": {"method": "r²SCAN", "program": "dft", "energy_above_hull_meV_per_atom": 0, "magnetic_order": "none"}, "notes_on_the_results": {"notes": ["Its heat of solution on Ge2 is −0.78 eV, counted from rhombohedral Sb (space group R-3m), so dissolving it gives off heat. That is for the growth of the host that favours the solute most, with a chemical potential, counted from the element at 0 K, of −0.69 eV for Ge, in equilibrium with elemental Cu and solid YCuGe (structure by analogy). The heat would be −0.47 eV on Ge1, 1.86 eV on Cu, 1.97 eV on Y2 and 2.17 eV on Y1, in the growth that favours each. So those differences needn't be site preferences. The Sb prefers the site of Ge2 to that of Cu by 2.97 eV where the host is grown poorest in Ge, the site of Ge2 to that of Cu by 1.97 eV where it is poorest in Cu, and the site of Ge2 to that of Cu by 1.93 eV where it is poorest in Y. At saturation the heat on Ge2 is 0.29 eV, with chemical potentials, counted from the elements at 0 K, of −0.73 eV for Sb and −0.34 eV for Ge, in equilibrium with elemental Cu, solid YCu₂Ge₂ from the Materials Project and solid YSb from the Materials Project. The higher the heat at saturation, the less dissolves.", "With the Sb on Ge2, relaxing moves the nearest atoms: 6 Cu by 0.12 Å outwards; 3 Y by 0.07 Å outwards on average. The Sb ends 0.03 Å off the site, and as nearest neighbours has 6 Cu at 2.63 to 2.76 Å and 3 Y at 3.06 Å. By the cell's stress and the host's bulk modulus, each atom of Sb would swell the crystal by 8.4 Å³, or 48% of a mean atom's volume. For the fixed cell's strain, 0.02 eV has been taken off its energy there. This state has no moments, and no run started with one on the solute.", "On Ge1 the Sb would change the volume by +8.3 Å³, and has 2 Cu at 2.63 Å, 1 Ge at 2.69 Å and 6 Y at 2.98 to 3.13 Å. On Cu it would change the volume by +16.8 Å³, and has 1 Cu at 2.60 Å, 4 Ge at 2.73 to 2.89 Å and 2 Y at 3.06 Å. On Y2 it would change the volume by +1.6 Å³, and has 6 Cu at 2.93 to 3.09 Å, 8 Ge at 3.04 to 3.66 Å and 1 Y at 3.54 Å. On Y1 it would change the volume by +2.1 Å³, and has 6 Ge at 2.95 to 3.01 Å and 8 Cu at 3.43 to 3.46 Å.", "No site between the atoms was calculated. Each cell was relaxed again after the Sb had been pushed 0.3 Å off its place, so that no symmetry could hold it. That gained no more than 0.02 eV. A lower form may still have been missed. Zero-point motion and the entropy of vibrations are left out."]}, "run_times": {"this_property": ["Choice of a supercell: 3 s on 16 vCPUs (AMD EPYC).", "r²SCAN single point, 13 runs: from 47 s (55 atoms, 18 k-points, spin-polarised) to 4.4 min (55 atoms, 144 k-points) on 16 vCPUs, summing to 24 min.", "r²SCAN relaxation in a fixed cell, 15 runs (55 atoms, 18 k-points): from 16 s (4 steps) to 2.1 min (8 steps) on 16 vCPUs, summing to 15 min.", "Together these used 10 vCPU-hours.", "Its runs, timed or not, include those on the perfect crystal, but not any shared ones behind its elements' energies and its competing phases."]}}